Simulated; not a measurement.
{"series": "SiH2Cl2* → SiH2Cl* + Cl* on MnP-type RhSi(011)", "what_changes": "the layer that covers the face", "about": "These values are gathered from the members' own records, and the series may have further members that aren't given here. A pair of members is compared in the methods that have both. The methods disagree on it if two put it in opposite orders, each by more than any stated margin, and it's otherwise too close to tell if one is within that margin. Signs are counted likewise. A percentage is null where the mean size is within the margin. Agreement between methods doesn't show that they're right.", "quantities": [{"quantity": "the top above the free molecule, in eV", "methods_and_checks": ["Plane-wave PAW DFT. rev-vdW-DF2 made the structures and vibrations, from starts that learned potentials proposed, and r²SCAN+rVV10, optB88-vdW and RPBE are single points on those structures. optB88-vdW is close kin to rev-vdW-DF2, so their agreement shows little. RPBE has no dispersion, so it binds large fragments too weakly, to the slab and to each other. A star marks what is adsorbed. Energies are electronic, with no zero-point energy unless they say so. PET-MAD ran with D3 dispersion. A covered cell keeps its whole layer, and no barrier to getting through that is counted. Against 15 barriers of small molecules on Ru, Rh, Ir and NiAl, derived from measurements (three are those of functionals that match molecular beams, one of them RPBE), the mean absolute error was 0.41 eV (46% of the mean size) in rev-vdW-DF2, 0.50 (55%) in r²SCAN+rVV10, 0.35 (39%) in optB88-vdW and 0.16 (18%) in RPBE. On average rev-vdW-DF2 put the 7 from the gas 0.56 eV (77%) too low, the 5 splittings on the surface 0.29 eV (31%) too low and the 3 recombinations 0.28 eV (22%) too high. In rev-vdW-DF2, 29 differences between them of over 0.2 eV (0.87 on average) were 58% off, and 86% had the right sign. So rev-vdW-DF2 missed our pass mark (0.2 eV and 25%, with differences under 50% off and 85% right in sign). RPBE met it. Trends between faces are barely tested. No measured case had a halogen, a precursor or a large ligand, or was on Mo or a silicide. That check is of clean faces. Among spectators only two values were checked, water's binding among O on Ru and CO's barrier to burning among O on Rh (with 0.44 of a layer, against the measured 0.5), and the mean absolute error was 0.18 eV (20% of the mean size) in rev-vdW-DF2, 0.33 (37%) in r²SCAN+rVV10, 0.18 (21%) in optB88-vdW and 0.27 (30%) in RPBE. These are too few for a pass."], "members": [{"member": "none", "note": "On the lowest proposed path DFT couldn't converge this step's saddle, so the barrier is only an estimate, which may be too high or too low.", "r²SCAN+rVV10": -0.66, "optB88-vdW": -0.55, "RPBE": 0.21}, {"member": "CH2CHCH2*, 7 in the cell, or 4.4 a nm²", "note": "Its own record lists doubts. ", "rev-vdW-DF2": 2.08, "r²SCAN+rVV10": 2.12, "optB88-vdW": 2.1, "RPBE": 3.92}, {"member": "PF3*, 7 in the cell, or 4.4 a nm²", "note": "Its own record lists doubts.", "rev-vdW-DF2": 1.13, "r²SCAN+rVV10": 1.02, "optB88-vdW": 1.02, "RPBE": 2.71}, {"member": "Cl*, 14 in the cell, or 8.8 a nm²", "note": "Its own record lists doubts.", "rev-vdW-DF2": 1.36, "r²SCAN+rVV10": 1.51, "optB88-vdW": 1.36, "RPBE": 3.06}, {"member": "F*, 16 in the cell, or 10.1 a nm²", "note": "On the lowest proposed path DFT couldn't converge this step's saddle, so the barrier is only an estimate, which may be too high or too low. Its own record lists doubts. ", "rev-vdW-DF2": 0.02, "r²SCAN+rVV10": -0.24, "optB88-vdW": 0.13, "RPBE": 1.59}, {"member": "Si*, 20 in the cell, or 12.6 a nm²", "note": "Its own record lists doubts.", "rev-vdW-DF2": 0.13, "r²SCAN+rVV10": 0.2, "optB88-vdW": 0.04, "RPBE": 0.99}]}]}